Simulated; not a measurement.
{"material": "TiN(001) on MgO(110) (rock salt structure)", "family": "metal films on oxides and halides", "design": {"metal": "TiN(001)", "substrate": "MgO(110)"}, "interface": "TiN(001) on MgO(110) (rock salt structure)", "metal_structure": "rock salt", "model": "A clean film on a clean face, at 0 K. It is strained to a common cell with at least six of its atoms to a layer, and never to a smaller one or a multiple of that, even where the two lattices match, so it usually meets the face at many different sites. The work of adhesion is the work to part them, or twice the metal's surface energy if that is less. The contact angle follows from it by the Young–Dupré equation.", "method": "r²SCAN+rVV10 with PAW at 450 eV, in the DFT code. The learned potential PET-MAD searched for the face's reconstruction and the film's placing, and DFT relaxed the lowest that it found, with the ceramic's lower half held and the film's outer layers rigid. There is no dipole correction. Each material's crystal and surface energy, and an insulator's band edges, were calculated once beforehand, and aren't among this design's timed runs.", "check_against_measurements": {"summary": "The work of adhesion was compared with published wetting, mostly read at second hand (Harding 1970, Ogino 1973, Li 1992, Gladkikh 2015, and others). Nearly all is of liquid drops, whose works were divided by 0.78, the median ratio of the liquids' measured tensions to the calculated surface energies. On 46 pairs, changes were 0.73 J/m² off, against 0.84 for predicting none, but changes of substrate alone were no better than predicting none, and Fe, Co and Ni on silica came out about 1 J/m² too low. So the least change is supported only for a change of metal. A single contact angle, fitted to all pairs, does better, at 0.60. Pairs that reacted in the laboratory were left out, though some are allowed here, such as Ti on MgO. The angle was not scored, and the height and the barrier are unchecked. Three pairs that were found later, on Y₂O₃ and BaTiO₃, were missed by 0.4 to 0.6 J/m², and leave those figures nearly as they are. Only 16 of the listed crystals were compared, so the rest are unchecked, as are films of Sb, Bi and compounds.", "properties": {"work of adhesion": {"bar": "missed, with an error in a change of 0.73 J/m² where at most 0.45 was allowed, and 73% of signs right where 80% were needed", "least_change_taken_as_resolved": "0.8 J/m²"}}, "failed": {"a work of adhesion's change between two substrates": "an error in a change of 0.68 J/m², against a bar of 0.45 and 0.60 for predicting no change"}}, "warnings": ["The film is perfectly ordered, and none of its elements is let gather at a face. Its contact angle is only formal."], "work_of_adhesion_J_per_m2": 1.28, "work_to_part_J_per_m2": 1.28, "work_to_part_before_sides_relax_J_per_m2": 2.06, "work_to_part_by_PET_MAD_J_per_m2": 0.83, "contact_angle_degrees": 106, "metal_surface_energy_J_per_m2": 1.78, "ceramic_surface_energy_mean_of_both_faces_J_per_m2": 2.67, "first_layer_above_highest_ceramic_atom_angstrom": 2.2, "first_layer_to_nearest_ceramic_atom": {"N–O": {"least_angstrom": 2.71, "mean_angstrom": 2.87}, "N–Mg": {"least_angstrom": 2.18, "mean_angstrom": 2.84}, "Ti–O": {"least_angstrom": 2.15, "mean_angstrom": 2.84}, "Ti–Mg": {"least_angstrom": 2.79, "mean_angstrom": 2.96}}, "in_the_top_angstrom_of_a_cell_of_the_bare_face": "1 O and 1 Mg", "area_angstrom2": 37.3, "film_principal_strains": [0.0531, -0.0071], "angle_as_laid_between_film_shortest_in_plane_bond_and_face_shortest_repeat_degrees": 0.0, "k_mesh": [6, 3, 1], "electron_barrier_with_HSE06_edges_eV": 2.39, "ceramic_HSE06_gap_on_its_mesh_eV": 6.61, "barrier_range_over_the_middle_atoms_eV": 0.36, "barrier_definition": "The bulk's HSE06 conduction edge, lined up on the electrostatic potential at the slab's middle atoms, less the slab's r²SCAN+rVV10 Fermi level. The range is the span of those atoms' line-ups. That span is between single sites of a thin, relaxed slab, and isn't the mean's error. In 173 test designs the innermost atoms alone moved the mean by at most about 0.25 eV.", "bulk_HSE06_and_r2SCAN_edges_seconds_on_16_CPUs": 3, "structure_relaxed_by_PET_MAD": {"cell_angstrom": [[0.0, 4.195, 0.0], [-8.899, 0.0, 0.0], [0.0, 0.0, 27.039]], "elements": ["O", "O", "O", "Mg", "Mg", "Mg", "O", "O", "O", "Mg", "Mg", "Mg", "O", "O", "O", "Mg", "Mg", "Mg", "O", "O", "O", "Mg", "Mg", "Mg", "O", "O", "O", "Mg", "Mg", "Mg", "O", "O", "O", "Mg", "Mg", "Mg", "Ti", "Ti", "Ti", "Ti", "N", "N", "N", "N", "Ti", "Ti", "Ti", "Ti", "N", "N", "N", "N", "Ti", "Ti", "Ti", "Ti", "N", "N", "N", "N", "Ti", "Ti", "Ti", "Ti", "N", "N", "N", "N"], "positions_angstrom": [[-5.936, 2.1, 5.5], [-2.969, 2.1, 5.5], [-0.003, 2.1, 5.5], [-5.935, 4.195, 5.569], [-2.969, 4.195, 5.569], [-0.002, 4.195, 5.569], [-4.452, 0.0, 6.916], [-1.485, 0.0, 6.916], [-7.418, 0.0, 6.916], [-4.451, 2.097, 6.87], [-1.484, 2.097, 6.87], [-7.417, 2.097, 6.87], [-5.933, 2.098, 8.44], [-2.966, 2.098, 8.44], [0.0, 2.098, 8.44], [-5.933, 0.0, 8.44], [-2.966, 0.0, 8.44], [0.0, 0.0, 8.44], [-4.425, 0.0, 9.92], [-1.502, 0.001, 9.962], [-7.424, 0.0, 9.849], [-4.435, 2.098, 9.883], [-1.492, 2.098, 9.917], [-7.421, 2.098, 9.836], [-5.907, 2.098, 11.325], [-2.972, 2.101, 11.558], [-0.038, 2.099, 11.42], [-5.927, 4.195, 11.347], [-2.979, 4.198, 11.574], [-0.012, 4.195, 11.441], [-4.592, 0.002, 12.893], [-1.418, 0.005, 13.009], [-7.371, -0.002, 12.654], [-4.579, 2.101, 12.825], [-1.429, 2.101, 12.919], [-7.368, 2.092, 12.626], [-10.054, 4.205, 15.174], [-7.908, 6.305, 15.426], [-14.257, 4.202, 15.053], [-12.186, 6.302, 15.461], [-7.899, 4.207, 15.304], [-14.399, 6.302, 14.961], [-12.212, 4.204, 15.298], [-10.041, 6.302, 15.128], [-10.02, 6.302, 17.337], [-7.754, 4.205, 17.335], [-14.472, 6.302, 17.267], [-12.294, 4.204, 17.372], [-10.031, 4.205, 17.3], [-7.798, 6.302, 17.346], [-14.463, 4.204, 17.223], [-12.244, 6.301, 17.375], [-10.02, 4.205, 19.427], [-7.795, 6.303, 19.427], [-14.47, 4.205, 19.427], [-12.245, 6.303, 19.427], [-7.795, 4.205, 19.427], [-14.47, 6.303, 19.427], [-12.245, 4.205, 19.427], [-10.02, 6.303, 19.427], [-10.02, 6.303, 21.54], [-7.795, 4.205, 21.54], [-14.47, 6.303, 21.54], [-12.245, 4.205, 21.54], [-10.02, 4.205, 21.54], [-7.795, 6.303, 21.54], [-14.47, 4.205, 21.54], [-12.245, 6.303, 21.54]]}, "structure_relaxed_by_DFT": {"cell_angstrom": [[0.0, 4.195, 0.0], [-8.899, 0.0, 0.0], [0.0, 0.0, 27.039]], "elements": ["O", "O", "O", "Mg", "Mg", "Mg", "O", "O", "O", "Mg", "Mg", "Mg", "O", "O", "O", "Mg", "Mg", "Mg", "O", "O", "O", "Mg", "Mg", "Mg", "O", "O", "O", "Mg", "Mg", "Mg", "O", "O", "O", "Mg", "Mg", "Mg", "Ti", "Ti", "Ti", "Ti", "N", "N", "N", "N", "Ti", "Ti", "Ti", "Ti", "N", "N", "N", "N", "Ti", "Ti", "Ti", "Ti", "N", "N", "N", "N", "Ti", "Ti", "Ti", "Ti", "N", "N", "N", "N"], "positions_angstrom": [[-5.936, 2.1, 5.5], [-2.969, 2.1, 5.5], [-0.003, 2.1, 5.5], [-5.935, 4.195, 5.569], [-2.969, 4.195, 5.569], [-0.002, 4.195, 5.569], [-4.452, 0.0, 6.916], [-1.485, 0.0, 6.916], [-7.418, 0.0, 6.916], [-4.451, 2.097, 6.87], [-1.484, 2.097, 6.87], [-7.417, 2.097, 6.87], [-5.933, 2.098, 8.44], [-2.966, 2.098, 8.44], [0.0, 2.098, 8.44], [-5.933, 0.0, 8.44], [-2.966, 0.0, 8.44], [0.0, 0.0, 8.44], [-4.428, 0.0, 9.912], [-1.503, 0.0, 9.945], [-7.424, 0.0, 9.838], [-4.436, 2.098, 9.887], [-1.494, 2.098, 9.919], [-7.425, 2.098, 9.844], [-5.913, 2.098, 11.316], [-2.977, 2.099, 11.531], [-0.032, 2.098, 11.398], [-5.939, 4.195, 11.344], [-2.98, 4.197, 11.559], [-0.008, 4.196, 11.438], [-4.586, 0.002, 12.875], [-1.434, 0.003, 12.974], [-7.376, -0.002, 12.645], [-4.585, 2.1, 12.813], [-1.422, 2.1, 12.895], [-7.366, 2.096, 12.642], [-10.06, 4.201, 15.109], [-7.93, 6.302, 15.376], [-14.181, 4.2, 14.949], [-12.156, 6.3, 15.397], [-7.93, 4.202, 15.295], [-14.384, 6.298, 14.902], [-12.201, 4.202, 15.288], [-10.026, 6.299, 15.059], [-10.0, 6.3, 17.287], [-7.684, 4.203, 17.286], [-14.486, 6.299, 17.203], [-12.298, 4.202, 17.344], [-10.041, 4.202, 17.259], [-7.779, 6.3, 17.29], [-14.441, 4.202, 17.176], [-12.232, 6.3, 17.311], [-10.005, 4.202, 19.375], [-7.78, 6.3, 19.375], [-14.454, 4.202, 19.375], [-12.23, 6.3, 19.375], [-7.78, 4.202, 19.375], [-14.454, 6.3, 19.375], [-12.23, 4.202, 19.375], [-10.005, 6.3, 19.375], [-10.005, 6.3, 21.488], [-7.78, 4.202, 21.488], [-14.454, 6.3, 21.488], [-12.23, 4.202, 21.488], [-10.005, 4.202, 21.488], [-7.78, 6.3, 21.488], [-14.454, 4.202, 21.488], [-12.23, 6.3, 21.488]]}, "run_times": ["search of a film's placings with PET-MAD (68 atoms): 45 s on 16 vCPUs (AMD EPYC).", "r²SCAN+rVV10 relaxation of a slab, 5 runs (32 to 68 atoms): 39 to 294 s each on 16 vCPUs (AMD EPYC, Intel Xeon).", "r²SCAN+rVV10 levels of a slab (68 atoms): 43 s on 16 vCPUs (AMD EPYC)."]}